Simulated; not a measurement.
{"fragment": "MeCp", "formula": "C6H7", "abbreviations": {"MeCp": "methylcyclopentadienyl, C6H7"}, "face": "HfSi(210)", "about": "Part of a network of reactions for the thermal atomic layer deposition of HfSi on itself. The slab was cut from the crystal at rev-vdW-DF2's lattice (a = 6.878, b = 3.778, c = 5.234 Å), and is 6.0 Å thick, with its lowest 42% of atoms held and Si outermost. In rev-vdW-DF2 it had the lowest surface energy of 39 endings of 9 low-index faces that aren't polar, each in its smallest cell, at chemical potentials midway between those of the film's equilibria with its two neighbouring solids. In rev-vdW-DF2's tests of this slab with Cl, CO and an adatom, a finer k-mesh than the energies' moved an energy of adsorption by up to 0.004 eV (0.2%), a wider cell (where the site was the same) by 0.009 eV (0.5%), and more held layers by 0.07 eV (4.1%), where the percentages are of those energies' mean size.", "method": "Plane-wave PAW DFT. rev-vdW-DF2 made the structures and vibrations, from starts that learned potentials proposed, and r²SCAN+rVV10, optB88-vdW and RPBE are single points on those structures. optB88-vdW is close kin to rev-vdW-DF2, so their agreement shows little, and RPBE has no dispersion, so it binds large fragments too weakly. A star marks what is adsorbed. Each fragment is alone in its cell on a clean face, where a film that grows is crowded and rough. Energies are electronic, with no zero-point energy unless they say so. The slab is Hf24Si24, with its lowest 20 atoms held, in a cell of 1.07 nm² by 22.5 Å, with a dipole correction. Its k-mesh is 2×2 shifted for structures and 3×3 for energies, which are extrapolated from a Gaussian smearing of 0.2 eV. Each energy had a search for lower electronic states. rev-vdW-DF2's also tested for a magnet, and the other methods have spin only where it found one. Free molecules and solids were relaxed in rev-vdW-DF2 too, in cells and meshes of their own, and each method has one cutoff for them and the slab. Atoms count as bonded within 1.22 times the sum of their covalent radii plus 0.1 Å, and hollows of different stacking aren't told apart. Wavenumbers are with the slab held still, so by the reduced mass the stretch of a bond to one of its atoms is too low, by up to about half where that atom is much the lighter.", "search": "The learned potential PET-MAD relaxed 112 starts, which were made by docking it at random sites. It then tried 96 changes to the lowest. Another learned potential relaxed 144 more starts. DFT relaxed 5 of the proposed structures.", "known_errors": ["Against 9 binding energies of H, O and small molecules on Ru, Rh and Ir, derived from measurements, the mean absolute error was 0.33 eV (29% of the mean size) in rev-vdW-DF2, 0.49 (43%) in r²SCAN+rVV10, 0.33 (29%) in optB88-vdW and 0.29 (25%) in RPBE. In rev-vdW-DF2, all of them were too strong. RPBE's error is mostly that of NH₃ and two alkanes, which it binds too weakly or not at all. In rev-vdW-DF2, 7 differences between them of over 0.2 eV (0.61 on average) were 25% off, and 100% had the right sign. So rev-vdW-DF2 missed our pass mark (0.2 eV and 25%, with differences under 50% off and 85% right in sign). Trends between faces are barely tested. No measured case had a halogen, a precursor or a large ligand, or was on Mo or a compound.", "A random 75 early fragments were searched again, about three times as hard and from another seed. In rev-vdW-DF2 that found a state over 0.1 eV lower (3% of a mean formation energy) in 6 of them, by at most 0.8 eV. The larger ones among them had had about 50 to 65 starts on PET-MAD, where later ones have 112."], "first_starts_that_became_something_else_on_PET-MAD": {"cyclo[C(CH3)CHCCHCH]* + H*": 1}, "formation_energy_eV": {"reaction": "6 CH4(g) → (MeCp)* + 8.5 H2(g)", "rev-vdW-DF2": 4.84, "r²SCAN+rVV10": 5.65, "optB88-vdW": 4.77, "RPBE": 6.65, "range": "1.88 eV, 34% of their mean size (0.88 eV without RPBE)", "signs": "agree"}, "in_rev-vdW-DF2": {"bonded": "C to 1 Hf (×5)", "bonds_to_the_slab_Å": {"C5–Hf(s)": [2.56], "C6–Hf(s)": [2.5], "C8–Hf(s)": [2.49], "C10–Hf(s)": [2.53], "C12–Hf(s)": [2.56]}, "own_bonds_Å": {"C1–C5": 1.5, "C5–C6": 1.42, "C6–C8": 1.43, "C8–C10": 1.42, "C5–C12": 1.43, "C10–C12": 1.42}, "bader_charge_e": -0.53, "bader_charges_e": {"C1": 0.03, "C5": -0.12, "C6": -0.17, "C8": -0.17, "C10": -0.16, "C12": -0.15}, "work_function_eV": {"clean": 4.4, "with_it": 4.03}, "d_band_centre_of_the_bonded_atoms_when_clean_eV": 1.36, "largest_move_of_a_slab_atom_Å": 0.6, "wavenumbers_cm-1": "43 78 93 140 155 248 284 318 332 591 596 624 784 794 831 843 872 919 959 1008 1016 1036 1050 1217 1228 1338 1357 1371 1389 1424 1442 1475 2920 2970 2996 3113 3130 3134 3143", "poses_and_their_eV_above_it_on_the_structures_mesh": [["C to 1 Hf (×5)", 0.0], ["C to 1 Hf (×5)", 0.03]], "structure_Å": "C1 0.00 0.00 2.82; H2 0.06 0.16 3.91; H3 0.88 0.49 2.37; H4 -0.90 0.52 2.46; C5 -0.04 -1.46 2.51; C6 -1.21 -2.27 2.41; H7 -2.23 -1.90 2.52; C8 -0.83 -3.63 2.25; H9 -1.49 -4.49 2.20; C10 0.59 -3.67 2.25; H11 1.21 -4.57 2.18; C12 1.07 -2.35 2.41; H13 2.11 -2.06 2.50; Hf(s) -0.15 -2.47 0.16"}, "run_times": ["a search for a fragment's poses with the learned potential PET-MAD (61 atoms): 464 s on 16 vCPUs (AMD EPYC).", "relaxations with a learned potential, and not DFT (61 atoms): 34 s on one shared H100.", "rev-vdW-DF2 relaxation of a slab, 6 runs (48 to 61 atoms): 69 to 360 s each on 16 vCPUs (AMD EPYC, Intel Xeon).", "rev-vdW-DF2 single point on a slab, with a search for lower electronic states, 3 runs (48 to 61 atoms): 25 to 248 s each on 16 vCPUs (AMD EPYC, Intel Xeon).", "r²SCAN+rVV10 single point on a slab, with a search for lower electronic states, 2 runs (48 to 61 atoms): 90 to 207 s each on 16 vCPUs (AMD EPYC, Intel Xeon).", "optB88-vdW single point on a slab, with a search for lower electronic states, 2 runs (48 to 61 atoms): 50 to 75 s each on 16 vCPUs (AMD EPYC, Intel Xeon).", "RPBE single point on a slab, with a search for lower electronic states, 2 runs (48 to 61 atoms): 24 to 39 s each on 16 vCPUs (AMD EPYC).", "rev-vdW-DF2 force constants of an adsorbate by finite differences in the DFT code, 3 runs (61 atoms): 844 to 970 s each on 16 vCPUs (Intel Xeon)."]}